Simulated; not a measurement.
{"formula": "ScV6Sn4", "space_group": "R-3m", "property": "magnetic moments under pressure", "method": {"name": "r²SCAN, from cells of slightly less and more volume with the shape and atoms relaxed, at 0 K", "program": "dft", "known_error": "In our tests of r²SCAN on three strongly magnetic metals, the net moment's fall with pressure was within 12% of the measured one in two of them, but three times too small in YFe₂, and in 29 crystals whose d ln m/d ln V was 1 or more, another meta-GGA found no magnetic order in half, and typically differed by a factor of two in the rest."}, "notes": ["r²SCAN can give V, Cr or Mn moments that are too large, or that the real metal lacks, and may then make it far too soft. In one test, on ten metals in which a third or more of the atoms were of those elements and had at least 1 μB, three bulk moduli were 24 to 43% below the measured ones, and the rest within 18%.", "The values leave out spin–orbit coupling.", "The remaining notes are on the crystal's structure and ground state.", "r²SCAN can give a metal moments that are too large, or that the real one lacks, and can choose the wrong order."], "caution": "Some of these results are doubtful; see the notes after them.", "values": {"log_moment_slope_with_log_volume": 3.92, "hydrostatic_bulk_modulus_GPa": 111}, "structure": {"cell": {"a": 5.529, "c": 21.794}, "sites": [["Sc", "3a", 0, 0, 0], ["V", "18h", 0.1524, 0.8476, 0.4399], ["Sn", "6c", 0, 0, 0.1284], ["Sn", "6c", 0, 0, 0.3295]], "relaxed_in": "r²SCAN", "starting_structure": "a calculated one from the Open Quantum Materials Database"}, "ground_state": {"method": "r²SCAN", "program": "dft", "energy_above_hull_meV_per_atom": 31, "magnetic_order": "antiferromagnetic"}, "notes_on_the_results": {"notes": ["With 2% less and more volume (steps of 0.02 in ln V), and the shape and atoms relaxed, in the same magnetic order, the pressure changes by +2.32 and −2.11 GPa, which is a bulk modulus of 111 GPa. Each 1% of volume changes a by 0.36% and c by 0.27%.", "The integral of the spin density's size, which is 0.63 μB per atom, changes by −8.11% when squeezed and by +7.55% when stretched, so d ln m/d ln V is 3.92.", "Its elastic constants didn't settle whether the structure is mechanically stable, and these results are for it with its symmetry kept.", "The remaining notes are on the crystal's structure and ground state.", "In its magnetic order, a distortion strains the crystal by up to 1.1% and shifts atoms by up to 0.08 Å, which is averaged out in the structure that is given."]}, "run_times": {"this_property": ["r²SCAN relaxation in a fixed cell, 7 runs (11 atoms, 486 k-points, spin-polarised): from 1.7 min (3 steps) to 3.1 min (4 steps) on 16 vCPUs (AMD EPYC), summing to 18 min."]}}